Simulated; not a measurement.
{"formula": "Fe4Pt", "space_group": "I4/m", "property": "surface energy and work function", "of": {"face": "(1 1 0)", "terminations": ["Fe, with Fe at 0.79 Å beneath it as cut", "Fe, with Pt at 0.95 Å beneath it as cut"]}, "method": {"name": "r²SCAN on a slab", "program": "dft", "known_error": "In our r²SCAN tests on four faces of Fe and Ni, work functions were 0.25 to 1.0 eV too low, and Fe's mean surface energy matched measurement; other magnets' are untested."}, "notes": ["The slab was started in the crystal's magnetic order, and no other was tried at the face.", "The surface stress is rough: in our test on one face of a metal, it went from 0.8 to 1.9 N/m with the mesh and the thickness.", "The moments are sizes, for each element's outermost atoms, however deep those lie. Each is within a sphere whose radius is about 0.4 of its atom's shortest bond, so a change in that bond at the face changes the value by that alone.", "The cut breaks 37.0 Fe–Fe (2.49 to 2.87 Å) and 22.2 Fe–Pt (2.60 to 2.89 Å) bonds per nm², for the two new faces together.", "The slab's two sides differ, so its energy and stress are their means, and any pair of numbers is in the order of the terminations.", "The slab is bare and stoichiometric. A learned potential (PET-OMat) chose its cut and starting positions, from which r²SCAN relaxed it, with its middle held. A reconstruction may have been missed, and no other thickness was tried.", "The values leave out spin–orbit coupling.", "The remaining notes are on the crystal's structure and ground state.", "r²SCAN puts the magnetic metals Cr, Fe and Co too low in energy beside many of their compounds, so one that has been made can seem unstable, most of all where that element is among its competing phases.", "r²SCAN can give a metal moments that are too large, or that the real one lacks, and can choose the wrong order."], "values": {"mean_surface_energy_J_per_m2": 2.42, "work_function_eV": [3.96, 4.23], "mean_tensile_surface_stress_averaged_over_directions_N_per_m": 2.7, "outer_atoms_move_out_from_slab_middle_A": [{"Fe": -0.08}, {"Fe": -0.18}], "moment_within_spheres_of_topmost_atoms_μB": [{"Fe": 3.14, "Pt": 0.54}, {"Fe": 3.21, "Pt": 0.44}], "their_moment_within_spheres_in_the_crystal_μB": [{"Fe": 2.96, "Pt": 0.55}, {"Fe": 2.96, "Pt": 0.55}]}, "structure": {"cell": {"a": 6.597, "c": 2.901}, "sites": [["Fe", "8h", 0.1899, 0.3944, 0], ["Pt", "2a", 0, 0, 0]], "relaxed_in": "r²SCAN", "starting_structure": "a calculated one from the Alexandria database", "slab": {"atoms": 15, "thickness_A": 14.0, "surface_cell": {"a": 2.9, "b": 4.88, "gamma": 72.7}}}, "ground_state": {"method": "r²SCAN", "program": "dft", "energy_above_hull_meV_per_atom": 5, "magnetic_order": "ferromagnetic"}, "notes_on_the_results": {"notes": ["Another cut of this face gives 2.41 J/m², as the mean of its two sides."]}, "run_times": {"this_property": ["The learned potential PET-OMat, first guess at the structure, which DFT may not use (5 atoms): 7 s on 4 vCPUs (AMD EPYC).", "The learned potential PET-OMat, screening and relaxations of candidate slabs, 3 runs (at most 96 atoms): from 27 s (1 face) to 2.1 min (15 faces) on 16 vCPUs (AMD EPYC), summing to 3.0 min.", "r²SCAN relaxation in a fixed cell, 4 runs (spin-polarised, cell with vacuum): from 50 s (20 atoms, 78 k-points, 4 steps) to 80 s (20 atoms, 64 k-points, 5 steps) on 16 vCPUs (AMD EPYC), summing to 4.5 min.", "r²SCAN single point, 7 runs (spin-polarised): from 45 s (5 atoms, 3,420 k-points) to 94 s (20 atoms, 144 k-points, cell with vacuum) on 16 vCPUs (AMD EPYC), summing to 7.8 min.", "Together these used 4.1 vCPU-hours.", "These runs were for 4 cuts of its faces together."]}}